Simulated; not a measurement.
{"formula": "Ba2CuZrSe5", "space_group": "Cmc2_1", "property": "electric field gradients and quadrupole couplings", "method": {"name": "r²SCAN+rVV10", "program": "dft", "known_error": "In our tests on 74 crystals, 83 quadrupole couplings of various elements lay typically 10% from the measured ones, and within 25% four times in five, though small ones can be far off."}, "notes": ["The gradients are for atoms at rest. Vzz is the tensor's principal value of largest size. A coupling is the size of eQVzz/h, for the isotope's tabulated quadrupole moment Q (Stone, IAEA, INDC(NDS)-0833, 2021). A site's number counts its element's sites in the structure's order."], "caution": "Some of these results are doubtful; see the notes after them.", "structure": {"cell": {"a": 4.093, "b": 18.345, "c": 12.973}, "sites": [["Ba", "4a", 0, 0.1217, 0], ["Ba", "4a", 0, 0.1227, 0.364], ["Cu", "4a", 0, 0.4366, 0.2623], ["Zr", "4a", 0, 0.1942, 0.676], ["Se", "4a", 0, 0.0444, 0.6691], ["Se", "4a", 0, 0.3024, 0.0372], ["Se", "4a", 0, 0.3053, 0.3187], ["Se", "4a", 0, 0.3384, 0.681], ["Se", "4a", 0, 0.4986, 0.4224]], "relaxed_in": "r²SCAN+rVV10", "starting_structure": "a calculated one from the Alexandria database"}, "values": {"sites": {"Ba1": {"Vzz_1e21_V_per_m2": -6.67, "asymmetry": 0.79, "isotope": "137Ba", "quadrupole_coupling_size_MHz": 38.1, "highest_NQR_line_MHz": 20.9}, "Ba2": {"Vzz_1e21_V_per_m2": 5.64, "asymmetry": 0.45, "isotope": "137Ba", "quadrupole_coupling_size_MHz": 32.2, "highest_NQR_line_MHz": 16.6}, "Cu": {"Vzz_1e21_V_per_m2": -2.66, "asymmetry": 0.28, "Vzz_axis": "towards a neighbouring Se", "isotope": "63Cu", "quadrupole_coupling_size_MHz": 14.1, "highest_NQR_line_MHz": 7.16}, "Zr": {"Vzz_1e21_V_per_m2": -5.98, "asymmetry": 0.35, "isotope": "91Zr", "quadrupole_coupling_size_MHz": 25.4, "highest_NQR_line_MHz": 7.46}, "Se1": {"Vzz_1e21_V_per_m2": -12.5, "asymmetry": 0.11}, "Se2": {"Vzz_1e21_V_per_m2": -7.87, "asymmetry": 0.71}, "Se3": {"Vzz_1e21_V_per_m2": -5.5, "asymmetry": 0.06}, "Se4": {"Vzz_1e21_V_per_m2": 3.13, "asymmetry": 0.83}, "Se5": {"Vzz_1e21_V_per_m2": 18.7, "asymmetry": 0.31}}}, "ground_state": {"method": "r²SCAN+rVV10", "program": "dft", "energy_above_hull_meV_per_atom": 54, "magnetic_order": "none"}, "notes_on_the_results": {"notes": ["By Löwdin's projections, Cu's d orbitals hold 9.65 electrons, and dxy + dx²−y² − (dxz + dyz)/2 − dz² is −0.11, with z along the axis of Vzz. These counts move charge from anions to cations, so they compare only between sites with like neighbours, and to about 0.03 electron. A positive imbalance makes Vzz more positive, but uneven p orbitals, which aren't counted, often outweigh it.", "At Ba1, Ba2, Zr, Se1, Se2, Se3, Se4 and Se5, a coarser mesh of k-points may change the gradient by up to a quarter, or by 0.04 × 10²¹ V/m² where it is small.", "Where the asymmetry is near 1, Vzz's sign and axis say little."]}, "run_times": {"this_property": ["r²SCAN+rVV10 single point with electric field gradients, 2 runs (18 atoms): 76 s (432 k-points) and 84 s (180 k-points) on 16 vCPUs (Intel Xeon).", "r²SCAN+rVV10 single point (18 atoms, 180 k-points): 87 s on 16 vCPUs (Intel Xeon).", "Together these used 66 vCPU-minutes."]}}